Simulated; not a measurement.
{"formula": "Li2O", "space_group": "Fm-3m", "property": "the elastic constants, and the bulk, shear and Young's moduli, in a hybrid", "method": {"name": "small strains in a hybrid, starting from the crystal as relaxed in PBE0", "program": "dft", "run_in": "PBE0", "as_run": ["The DFT code strained the relaxed crystal in PBE0. Its stresses are corrected for a coarse k-mesh by runs of r²SCAN."], "in_general": "The crystal is strained slightly along each independent direction, in the hybrid that relaxed it and its own magnetic order. Each cell's atoms are relaxed on a coarse k-mesh, and r²SCAN's change of stress on a fine one corrects for that, except in a magnetic or correlated insulator, or where a strain nearly closes r²SCAN's gap. The moduli are Hill's means at 0 K. The DFT code relaxes the crystal and each strained cell's atoms, and gives the stresses. Our own scripts combine them and fit the constants."}, "notes": ["The DFT code strained the relaxed crystal in PBE0. Its stresses are corrected for a coarse k-mesh by runs of r²SCAN."], "values": {"bulk_modulus_in_GPa": 88, "shear_modulus_in_GPa": 75, "Young's_modulus_in_GPa": 176}, "structure": {"cell": {"a": 4.568}, "sites": [["Li", "8c", 0.25, 0.25, 0.25], ["O", "4a", 0, 0, 0]], "relaxed_in": "PBE0", "starting_structure": "a measured one from the Crystallography Open Database"}, "notes_on_the_results": {"notes": ["Elastic constants in GPa (atoms relaxed under strains of about 1%): C₁₁ = 220, C₁₂ = 22.4, C₄₄ = 62.5.", "A polycrystal, by Hill's mean: bulk modulus 88.3 GPa, shear modulus 75.2 GPa, Young's modulus 176 GPa, Poisson's ratio 0.17.", "Held at the hybrid's lattice and not its own, and with its atoms relaxed, r²SCAN gives a bulk modulus of 88.3 GPa and a shear modulus of 76.5 GPa."]}, "run_times": {"this_calculation": ["r²SCAN relaxation in a fixed cell for the elastic constants, 3 runs (3 atoms, 9×9×9 k-mesh): from 1 s (1 step) to 3 s (3 steps) on 4 vCPUs (AMD EPYC), summing to 7 s.", "PBE0 relaxation in a fixed cell for the elastic constants, 2 runs (3 atoms, 5×5×5 k-mesh, 2 steps): 3 to 4 s each on 16 vCPUs (Intel Xeon).", "r²SCAN single point for the elastic constants, 4 runs (3 atoms): from 1 s (5×5×5 k-mesh) to 2 s (9×9×9 k-mesh) on 4 vCPUs (AMD EPYC), summing to 6 s.", "Together these used 2.7 vCPU-minutes."]}}